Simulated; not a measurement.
{"formula": "C14H19IN2", "space_group": "P-1", "property": "Bader charges", "method": {"name": "r²SCAN+rVV10, with Bader's analysis of the density", "program": "our DFT code", "known_error": "In our tests on over 100 crystals, our DFT code's and VASP's mean charges of an element differed by 0.01 e in the median, and by about 0.3 e at most, in perchlorates, where our DFT code's match a calculation with all the electrons."}, "notes": ["Sites are numbered by element in the order of the structure's list, and are given only where an element's atoms differ by 0.05 e or more.", "A Bader charge is not an oxidation state: in a salt it's usually smaller, and in an alloy it also counts how the atoms share the space.", "Our own script averages the atoms' charges, and gives any maximum of the density on a bond between two like atoms of a non-metal or metalloid to those atoms.", "The values leave out spin–orbit coupling.", "The remaining notes are on the crystal's structure and ground state.", "In a crystal of molecules, the gap in r²SCAN+rVV10 was typically 35 to 45% narrower than by G₀W₀ in our tests.", "With spin–orbit coupling a gap in r²SCAN+rVV10 is usually too narrow, so it needn't be nearer the real one than the gap without."], "values": {"mean_charges_e": {"C": 0.16, "H": 0.06, "N": -1.32, "I": -0.73}, "charges_of_unlike_sites_e": {"C1": -0.02, "C2": -0.05, "C3": -0.05, "C4": -0.04, "C5": 0.04, "C6": -0.02, "C7": -0.03, "C8": 0.3, "C9": 1.05, "C10": -0.05, "C11": -0.04, "C12": 0.39, "C13": 0.31, "C14": 0.39, "H1": 0.02, "H2": 0.0, "H3": 0.08, "H4": 0.01, "H5": 0.05, "H6": 0.05, "H7": 0.06, "H8": 0.08, "H9": 0.0, "H10": 0.03, "H11": 0.1, "H12": 0.07, "H13": 0.14, "H14": 0.09, "H15": 0.16, "H16": 0.07, "H17": 0.04, "H18": 0.05, "H19": 0.08}, "mean_basin_volumes_Å3": {"C": 10.2, "H": 6.4, "N": 10.9, "I": 54.1}}, "structure": {"cell": {"a": 8.172, "b": 9.303, "c": 10.062, "alpha": 86.39, "beta": 84.99, "gamma": 64.24}, "sites": [["C", "2i", 0.0354, 0.1124, 0.1444], ["C", "2i", 0.038, 0.965, 0.1834], ["C", "2i", 0.1233, 0.0523, 0.8037], ["C", "2i", 0.1295, 0.7581, 0.8804], ["C", "2i", 0.1423, 0.6146, 0.4761], ["C", "2i", 0.1818, 0.7507, 0.5169], ["C", "2i", 0.1906, 0.4698, 0.1556], ["C", "2i", 0.2098, 0.131, 0.1271], ["C", "2i", 0.2434, 0.3388, 0.2568], ["C", "2i", 0.2871, 0.9233, 0.8312], ["C", "2i", 0.2905, 0.7757, 0.8692], ["C", "2i", 0.2955, 0.1085, 0.364], ["C", "2i", 0.3196, 0.4753, 0.4311], ["C", "2i", 0.3269, 0.2013, 0.4475], ["H", "2i", 0.0564, 0.8565, 0.5413], ["H", "2i", 0.0489, 0.6544, 0.3956], ["H", "2i", 0.0416, 0.5351, 0.157], ["H", "2i", 0.0768, 0.5744, 0.5602], ["H", "2i", 0.1232, 0.1669, 0.7761], ["H", "2i", 0.133, 0.6423, 0.9084], ["H", "2i", 0.1676, 0.8637, 0.1998], ["H", "2i", 0.2095, 0.2106, 0.0427], ["H", "2i", 0.2589, 0.7822, 0.4354], ["H", "2i", 0.2616, 0.7163, 0.6047], ["H", "2i", 0.2426, 0.4235, 0.0557], ["H", "2i", 0.2461, 0.5534, 0.175], ["H", "2i", 0.3085, -0.0118, 0.375], ["H", "2i", 0.3258, 0.0151, 0.1104], ["H", "2i", 0.3666, 0.1826, 0.5491], ["H", "2i", 0.3957, 0.5141, 0.3537], ["H", "2i", 0.4102, 0.9409, 0.8248], ["H", "2i", 0.4166, 0.6744, 0.8925], ["H", "2i", 0.4037, 0.4253, 0.5158], ["N", "2i", 0.2448, 0.195, 0.2463], ["N", "2i", 0.2948, 0.3431, 0.3792], ["I", "2i", 0.404, 0.3102, 0.7981]], "relaxed_in": "r²SCAN+rVV10", "starting_structure": "a measured one from the Crystallography Open Database"}, "ground_state": {"method": "r²SCAN+rVV10", "program": "our DFT code", "energy_above_hull_meV_per_atom": 129, "magnetic_order": "none"}, "run_times": {"this_property": ["Our DFT code, r²SCAN+rVV10 single point with Bader charges (72 atoms, 60 k-points): 80 s on 16 vCPUs (Intel Xeon)."]}}